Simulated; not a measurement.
{"formula": "Sr3Pd6Bi2Sb", "space_group": "P-3m1", "property": "relaxed structure and formation energy", "method": {"name": "r²SCAN", "program": "our DFT code", "known_error": "On compounds other than oxides and halides in our tests, it missed measured formation enthalpies by 0.06 eV per atom and volumes by 1.6% on average. Its competing phases and elements may have used any of our builds. Put on one zero, their energies agreed within 0.13 meV per atom in nine of ten, but about one magnetic run in fifty ended in another state."}, "notes": ["A learned potential took the relaxation's first steps, and DFT finished it. No distortion of lower symmetry was looked for, except any that an order of spins or orbitals brings, so the crystal may be unstable against one.", "The values with spin–orbit coupling rest on a further run, with no atom moved. All the others leave it out. In our tests on six compounds, our DFT code and VASP differed by 0.01 eV per atom on average in the coupling's effect on the formation energy.", "The hull is built from a list of measured and predicted phases of these elements, in the same method. Most of those were relaxed by a learned potential and then loosely by DFT, which in a few left the potential's cell as it was.", "In our tests the cohesive energies of 22 transition metals missed by 0.4 eV per atom on average, and a compound carries its elements' errors in proportion.", "Without spin–orbit coupling, which lowers free atoms of Tl, Pb, Bi and Po, the cohesive energy is too high.", "The states at the Fermi level are averaged over about 0.1 eV.", "A label such as Sr1 counts that element's sites, in the structure's order.", "Our list of phases has no other structure of this formula, so none was compared."], "structure": {"cell": {"a": 5.979, "c": 9.318}, "sites": [["Sr", "1a", 0, 0, 0], ["Sr", "2d", "1/3", "2/3", 0.3806], ["Pd", "6i", 0.1718, 0.8282, 0.7103], ["Bi", "2d", "1/3", "2/3", 0.9449], ["Sb", "1b", 0, 0, 0.5]], "relaxed_in": "r²SCAN", "before_relaxation": {"source": "a calculated one from the Alexandria database", "space_group": "P-3m1", "cell": {"a": 6.068, "c": 9.194}, "sites": [["Sr", "1a", 0, 0, 0], ["Sr", "2d", "1/3", "2/3", 0.3812], ["Pd", "6i", 0.1731, 0.8269, 0.7111], ["Bi", "2d", "1/3", "2/3", 0.9531], ["Sb", "1b", 0, 0, 0.5]]}}, "values": {"formation_energy_eV_per_atom": -0.682, "energy_above_hull_meV_per_atom": 57, "cohesive_energy_eV_per_atom": 3.77, "band_gap_eV": 0.0, "states_at_fermi_level_per_eV_per_atom": 0.34, "unenhanced_sommerfeld_coefficient_mJ_per_K2_per_mol_of_atoms": 0.81, "density_g_per_cm3": 8.3, "volume_Å3_per_atom": 24.04, "magnetic_order": "none", "formation_energy_with_spin_orbit_eV_per_atom": -0.669, "band_gap_with_spin_orbit_eV": 0.0, "states_at_fermi_level_with_spin_orbit_per_eV_per_atom": 0.35, "dimensions_of_bonding": 3, "is_polar": false, "nearest_neighbours_Å": {"Pd–Sb": 2.65, "Pd–Bi": 2.75, "Sr–Pd": 3.11}, "neighbours": {"Sr1": "6 Pd at 3.23 Å and 6 Bi at 3.49 Å", "Sr2": "9 Pd (6 at 3.11 and 3 at 3.50 Å) and 3 Sb at 3.63 Å", "Pd": "1 Sb at 2.65 Å, 1 Bi at 2.75 Å, 4 Pd (2 at 2.90 and 2 at 3.08 Å) and 4 Sr (2 at 3.11, 1 at 3.23 and 1 at 3.50 Å)", "Bi": "3 Pd at 2.75 Å and 3 Sr at 3.49 Å [1 more Sr at 4.06 Å]", "Sb": "6 Pd at 2.65 Å and 6 Sr at 3.63 Å [distorted icosahedron]"}, "shortest_distances_of_other_pairs_Å": {"Bi–Bi": 3.6}, "lowest_mixture_of_other_formulas": [{"formula": "SrPd2Bi", "space_group": "Pna2_1", "share_of_atoms": 0.667, "formation_energy_eV_per_atom": -0.682, "structure_is_by_analogy": true}, {"formula": "SrPd2Sb", "space_group": "Pna2_1", "share_of_atoms": 0.333, "formation_energy_eV_per_atom": -0.852, "structure_is_by_analogy": true}], "energy_above_that_mixture_meV_per_atom": 57}, "notes_on_the_results": {"notes": ["The formation energy is relative to fcc Sr (ferromagnetic in r²SCAN, unlike the real metal; the moments lower that metal by about 8 meV per Sr atom), fcc Pd (ferromagnetic in r²SCAN, unlike the real metal; the moments lower that metal by about 10 meV per Pd atom), rhombohedral Bi and rhombohedral Sb.", "No lower state came from starting with parallel spins."]}, "run_times": {"relaxation_and_ground_state": ["The learned potential PET-MAD, first guess at the structure, which DFT may not use (12 atoms): 14 s on 4 vCPUs (AMD EPYC).", "Our DFT code, r²SCAN single point, 4 runs (12 atoms): from 17 s (144 k-points, light settings) to 29 s (144 k-points, spin-polarised, light settings) on 4 vCPUs (Intel Xeon), summing to 91 s.", "Our DFT code, r²SCAN single point (12 atoms, 450 k-points): 13 s on 16 vCPUs (Intel Xeon).", "Our DFT code, r²SCAN relaxation (12 atoms, 196 k-points, 4 steps): 13 s on 16 vCPUs (Intel Xeon).", "Our DFT code, r²SCAN single point with band energies (12 atoms, 240 k-points, bands at 125 k-points): 28 s on 16 vCPUs (Intel Xeon).", "Our DFT code, r²SCAN single point with density of states (12 atoms, 100 k-points, 800-point k-mesh for the density of states): 20 s on 16 vCPUs (Intel Xeon).", "Our DFT code, r²SCAN+SOC single point with density of states (12 atoms, 100 k-points, 800-point k-mesh for the density of states): 50 s on 16 vCPUs (Intel Xeon).", "Together these used 40 vCPU-minutes."]}}